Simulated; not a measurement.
{"title": "A matched pair for the selective deposition of HfO₂: HfCl₄, with BuSH as the inhibitor, on TiN(100) and on SiO₂", "precursor": "HfCl₄ [hafnium tetrachloride]", "inhibitor": "BuSH [butanethiol]", "co-reactant": "H₂O [water]", "series": ["Selective deposition: HfCl₄ [hafnium tetrachloride], after BuSH [butanethiol], on two surfaces. The first is each member in turn, and the second is amorphous SiO₂ with 4.1 OH per nm²", "Selective deposition: each precursor, after BuSH [butanethiol], on two surfaces. The first is bare TiN(100), and the second is amorphous SiO₂ with 4.1 OH per nm²", "Selective deposition: HfCl₄ [hafnium tetrachloride], after each inhibitor, on two surfaces. The first is bare TiN(100), and the second is amorphous SiO₂ with 4.1 OH per nm²"], "method": "Plane-wave PAW DFT, on periodic slabs. Learned potentials quenched any glass and proposed the poses and paths, and r²SCAN+rVV10 refined the lowest, so it gives the structures, bond lengths and charges. The other functionals' energies are single points on those structures, with hybrids only where the slab has a gap. A lower pose or path may exist, and only a few sorts of first reaction were searched. On a layer those were up to three sorts at what is left of the surface, and one attack on the inhibitor.", "known_errors": "Such calculations failed our test of whether they predict a measured selectivity. A kinetic rule, which we fixed beforehand, turned their energies into a call of growth on one surface, on the other, or with no selectivity. It was right for 22 of 50 published cases (44%), where always saying “no selectivity” is right for 25. Of the 25 selective cases it got 6 and had 3 backwards, and it called 9 of the other 25 selective. Where all the functionals agreed it was right for 19 of 38. On 24 further cases it got 11, as does that same guess. This tests the slabs, the energies and that rule together, and says nothing of any one energy's accuracy. The simpler comparisons of rates that are given here weren't tested themselves, and neither they nor the methods' agreement should be read as a forecast of whether or where a film grows. Each surface is one small, ideal patch, which is taken to stay as it is. A rate is that of the most reactive site that was found, however scarce, so a face with few such sites can seem as reactive as one with many. Steps, grain boundaries, dirt, later reactions, the precursor's decomposition in the gas and the growth of nuclei are left out, so a ratio of first steps' rates isn't a film's selectivity. This method's transition states missed our check against measurements: r²SCAN+rVV10 put 18 of 19, mostly of small molecules on silicon and metals, lower against the gas than experiments do, and was off by 0.38 eV on average (76% of their mean size, or 3.7 decades in a rate at 250 °C), and rev-vdW-DF2 by 0.30 eV (59%). A second check judged r²SCAN+rVV10's mean errors by pass marks that we fixed beforehand. Its measurements are mostly of small molecules, and its desorptions mostly of weakly bound ones, near 200 K. The 55 free-energy barriers to desorption from metals were 22% off, mostly too high, which passes, but is no better than guessing one value for all (rev-vdW-DF2 was 30% off, mostly too low, and misses). Without Au and Ag r²SCAN+rVV10's error is 32%, which would miss. The 31 on bare oxides and graphite were 18% off, which passes (rev-vdW-DF2 was 29% off, and misses). The 20 prefactors of desorption were 1.5 decades off, mostly too high, which only just passes, but is no better than guessing one value for all. The 16 free-energy barriers to a first reaction on metals were 26% off, mostly too low, which misses (rev-vdW-DF2 was 26% off, mostly too low, and misses). The 14 free-energy barriers to a layer's decomposition on metals were 51% off, mostly too high, which misses, and is no better than guessing one value for all (rev-vdW-DF2 was 50% off, and misses). The worst was four times too high, in a perfect layer that left its fragments no free site, and 3 more layers gave no value. The 10 chances that a precursor reacts at a collision were 4.2 decades off, too high in 8, which misses, and is no better than guessing one value for all (rev-vdW-DF2 was 4.0 decades off, too high in 8, and misses). About half of those references are our estimates from the dose that saturates a face, whereas the calculation is for its best site. The 12 chances that H₂ or CH₄ reacts at a collision with a metal were 1.6 decades off, too high in 12, which passes (rev-vdW-DF2 was 1.0 decades off, too high in 10, and passes). The 43 full layers' densities were 27% off, which misses. On metals the outcome was right for 42 of 43 molecules that react on heating, and 18 of 27 that leave whole, which misses. Another 5 of its slowest cases hadn't ended. No rate was checked for a precursor of Mo, Ru or Hf, on a native oxide, or for any precursor on a layer. The SiO₂ slab isn't in its lowest form. The values here count from the slab as it was prepared, unless they say otherwise.", "definitions": "Energies are electronic ones, in eV, with no zero-point term. A binding energy, a top and a reaction energy count from the surface and the molecule apart, and are negative where they lie lower. A reaction's top is its highest saddle, or what stands in for one, and its products may lie higher still. Its barrier is that top above the whole molecule's bound state, as it's given. No barrier was searched between that state and the gas or a path's start, so the desorption barrier is taken as the binding's size. A reaction's values are those of the site where its path was followed, and its product may lie lower at another. A table of the fastest reaction's rates takes each method's own fastest at each temperature. But on a layer each reaction's way in from the gas was followed too, and gives the top where it's the harder step. A layer's loss counts from the intact layer, with any co-reactant apart. It's that of one of the better-held molecules, so a weaker one may go sooner, and the last ones later. A method that has no value for it is given r²SCAN+rVV10's in the fates. Those and the uptakes are a freshly dosed layer's, before any co-reactant. A star marks what is bound to the surface, and ·H a molecule or ligand that has taken up a hydrogen.", "rates": {"about": "Rates are by transition-state theory, from each named method's energies on r²SCAN+rVV10's structures, with a value for each temperature. The spread is the range of the methods' logarithms. rev-vdW-DF2 and optB88-vdW are close kin, so their agreement shows little. Gases are ideal, with their translation, rigid rotation, symmetry number and spin. Calculated vibrations are r²SCAN+rVV10's harmonic ones, of the whole molecule and of the surface's light atoms that it engages. A small imaginary one counts as real, and any under 50 cm⁻¹ is raised to that. Vibrations from the clean face are r²SCAN+rVV10's harmonic ones for the same sort of state without the inhibitor, so they leave out any entropy that crowding takes. Estimated vibrations come from a rule of ours, which turns a gas's rigid motions into soft vibrations and is fitted to calculated ones, so their prefactors are only typical ones. On 919 calculated states, most of them outside that fit, it misses the free energy's thermal part by 12% on average (about 13-fold in a rate at 280 °C), and by far more with bulky ligands, so it's shifted to match a like calculated state where there is one. Every site is taken to cover 0.2 nm², to match the calculated one, to ignore its neighbours and to trap each molecule that strikes it while it's empty. Desorption follows from that by detailed balance. “At once” marks a constant over kT/h, about 10¹³ s⁻¹, where this theory fails and no spread is given. A reaction's rate is how fast an unreacted site is converted for good, if that were its only reaction. A product can fall back until its by-product leaves, or until a further step uses it up, which is assumed to take a second. Only the time that a site spends unreacted is counted, so a rate can exceed that step's. A layer's group that leaves as a molecule counts as lost only once it's in the gas. An H atom that splits off an arriving molecule on a metal is assumed not to return. The rate includes the wait for a molecule, so it can't exceed the collisions, and methods that all reach that limit may still differ on the barrier. Tunnelling, other conformers and a weakly bound molecule's free gliding are left out, so the spread isn't the whole error. These are single steps on an ideal face, and not rates of growth.", "celsius": [150, 250, 350], "pressures_Pa": {"precursor": 10, "inhibitor": 100, "co-reactant": 100}}, "surfaces": {"TiN(100)": {"is": "bare TiN(100)", "work_function_eV": {"r²SCAN+rVV10": 2.79}}, "SiO₂": {"is": "amorphous SiO₂ with 4.1 OH per nm²", "note": "This is one patch of 1.5 nm² of one glass, whose sites differ from each other and from other patches'. It has strained small rings, and hollows about 5 Å deep.", "slab's_band_edges_from_the_vacuum_eV": {"r²SCAN+rVV10": {"highest_filled": -8.15, "lowest_empty": -1.93}, "HSE06-D3(BJ)": {"highest_filled": -9.09, "lowest_empty": -1.75}}}}, "precursor_on_the_clean_surfaces": {"TiN(100)": {"cell": "1.16 nm², 104 atoms before the gas, 3×3 k-points and 510 eV", "whole_molecule": {"held_by": "1 bond between its Hf and the face's N and 4 bonds between its Cl and the face's Ti", "shortest_distances_Å": {"its Hf to the face's N": 2.02, "its Cl to the face's Ti": 2.61}, "its_most_stretched_bond": "Hf–Cl, by 7%", "bader_charge_of_the_bound_molecule_e": -0.6, "binding_energy_eV": {"r²SCAN+rVV10": -3.68, "rev-vdW-DF2": -3.2, "optB88-vdW": -3.35, "spread": "0.48 eV (13%)"}, "vibrations": "calculated", "desorption": {"log10_prefactor_per_second_at_250_C": 18.3, "log10_rate_constant_per_second": {"r²SCAN+rVV10": [-24.1, -16.0, -10.5], "rev-vdW-DF2": [-18.4, -11.3, -6.6], "optB88-vdW": [-20.2, -12.8, -7.8], "spread": [5.7, 4.7, 3.9]}}}, "fastest_reaction_by_r²SCAN+rVV10_at_250_C": {"equation": "HfCl₄ → HfCl₃* + Cl*", "doubts": ["Some of these results are doubtful; see the notes after them."], "sort": "scission of its Hf–Cl bond", "lengths_at_its_top_Å": {"Hf–Cl, parting": 3.93}, "bader_charge_of_the_gas's_atoms_at_its_end_e": -0.65, "reaction_energy_eV": {"r²SCAN+rVV10": -2.14, "rev-vdW-DF2": -1.76, "optB88-vdW": -1.93, "spread": "0.38 eV (18%)"}, "vibrations": "calculated", "log10_prefactor_per_second_at_250_C": 13.5, "notes_on_the_results": {"doubts": ["By r²SCAN+rVV10 at 250 °C its product mostly falls back, so its rate rests on the assumed further step, and would be higher if that is quicker."]}}}, "SiO₂": {"cell": "1.45 nm², 101 atoms before the gas, 1×1 k-points and 540 eV", "whole_molecule": {"held_by": "2 bonds between its Hf and the face's O and 2 hydrogen bonds between its Cl and the face's H", "shortest_distances_Å": {"its Hf to the face's O": 2.32, "its Cl to the face's H": 2.36}, "its_most_stretched_bond": "Hf–Cl, by 6%", "bader_charge_of_the_bound_molecule_e": -0.04, "binding_energy_eV": {"r²SCAN+rVV10": -1.32, "rev-vdW-DF2": -1.03, "optB88-vdW": -1.28, "HSE06-D3(BJ)": -1.36, "ωB97M-V": -1.44, "spread": "0.41 eV (31%)"}, "vibrations": "calculated", "desorption": {"log10_prefactor_per_second_at_250_C": 17.4, "log10_rate_constant_per_second": {"r²SCAN+rVV10": [3.0, 5.7, 7.6], "rev-vdW-DF2": [6.4, 8.5, 9.9], "optB88-vdW": [3.5, 6.2, 8.0], "HSE06-D3(BJ)": [2.5, 7.3], "ωB97M-V": [1.6, 4.6, 6.7]}}}, "fastest_reaction_by_r²SCAN+rVV10_at_250_C": {"equation": "O–H* + HfCl₄ → O–HfCl₃* + HCl", "sort": "exchange of its Cl with the face's O–H", "lengths_at_its_top_Å": {"O–H, parting": 1.39, "H–Cl, forming": 1.43, "Hf–O, forming": 2.1}, "reaction_energy_with_the_by_product_in_the_gas_eV": {"r²SCAN+rVV10": -0.56, "rev-vdW-DF2": -0.43, "optB88-vdW": -0.59, "HSE06-D3(BJ)": -0.66, "ωB97M-V": -0.67, "spread": "0.24 eV (43%)"}, "desorption_barrier_of_the_by_product_eV": {"r²SCAN+rVV10": 0.5, "rev-vdW-DF2": 0.4, "optB88-vdW": 0.49, "HSE06-D3(BJ)": 0.43, "ωB97M-V": 0.49, "spread": "0.10 eV (20%)"}, "vibrations": "calculated", "log10_prefactor_per_second_at_250_C": 12.5}}}, "inhibitor_on_the_clean_surfaces": {"TiN(100)": {"cell": "1.16 nm², 104 atoms before the gas, 3×3 k-points and 510 eV", "whole_molecule": {"held_by": "1 bond between its S and the face's Ti", "shortest_distances_Å": {"its S to the face's Ti": 2.68}, "bader_charge_of_the_bound_molecule_e": -0.04, "binding_energy_eV": {"r²SCAN+rVV10": -1.06, "rev-vdW-DF2": -0.93, "optB88-vdW": -1.07, "spread": "0.14 eV (13%)"}, "vibrations": "calculated", "desorption": {"log10_prefactor_per_second_at_250_C": 17.6, "log10_rate_constant_per_second": {"r²SCAN+rVV10": [6.0, 8.3, 9.8], "rev-vdW-DF2": [7.6, 9.6, 10.8], "optB88-vdW": [5.9, 8.2, 9.7], "spread": [1.7, 1.4, 1.1]}}}, "fastest_reaction_by_r²SCAN+rVV10_at_250_C": {"equation": "BuSH → SBu* + H*, by S–H scission, with the H going to the face's N", "doubts": ["Some of these results are doubtful; see the notes after them."], "sort": "scission of its S–H bond at the face's N", "lengths_at_its_top_Å": {"S–H, parting": 1.55, "H–N, forming": 1.45}, "bader_charge_of_the_gas's_atoms_at_its_end_e": -0.27, "vibrations": "calculated and estimated", "log10_prefactor_per_second_at_250_C": 13.4, "notes_on_the_results": {"doubts": ["By r²SCAN+rVV10 at 250 °C its H could return within a second, so its rate holds only if that H is carried off."]}}, "other_reactions": [{"equation": "BuSH → SBu* + H*, by S–H scission, on the face's metal atoms"}, {"equation": "BuSH → SH* + C₄H₉*"}]}, "SiO₂": {"cell": "1.45 nm², 101 atoms before the gas, 1×1 k-points and 540 eV", "whole_molecule": {"held_by": "2 hydrogen bonds between its S and the face's H", "shortest_distances_Å": {"its S to the face's H": 2.17}, "bader_charge_of_the_bound_molecule_e": 0.09, "binding_energy_eV": {"r²SCAN+rVV10": -0.94, "rev-vdW-DF2": -0.9, "optB88-vdW": -1.14, "HSE06-D3(BJ)": -1.03, "ωB97M-V": -0.94, "spread": "0.24 eV (26%)"}, "vibrations": "calculated", "desorption": {"log10_prefactor_per_second_at_250_C": 17.4, "log10_rate_constant_per_second": {"r²SCAN+rVV10": [7.6, 9.5, 10.8], "rev-vdW-DF2": [8.1, 9.9, 11.1], "optB88-vdW": [5.2, 7.5, 9.1], "HSE06-D3(BJ)": [6.5, 8.6, 10.0], "ωB97M-V": [7.6, 9.5, 10.8], "spread": [2.9, 2.4, 2.0]}}}, "fastest_reaction_by_r²SCAN+rVV10_at_250_C": {"equation": "OH* + BuSH → SBu* + H₂O", "sort": "condensation of its S–H with the face's O–H group", "lengths_at_its_top_Å": {"S–H, parting": 1.68, "Si–O, parting": 1.74, "H–O, forming": 1.16, "Si–S, forming": 2.47}, "desorption_barrier_of_the_by_product_eV": {"r²SCAN+rVV10": 0.2, "rev-vdW-DF2": 0.06, "optB88-vdW": 0.13, "HSE06-D3(BJ)": 0.06, "ωB97M-V": 0.17, "spread": "0.14 eV (70%)"}, "vibrations": "calculated", "log10_prefactor_per_second_at_250_C": 11.9}, "other_reactions": [{"equation": "BuSH → SBu* + H*, by S–H scission, opening one of the face's Si–O bonds", "notes_on_the_results": {"doubts": ["At 250 °C its product mostly falls back.", "A path with a saddle 0.12 eV lower was passed over, for its poorer product or its other stages."]}}]}}, "inhibitor_layers": {"TiN(100)": {"form": "a layer of C₄H₉S from BuSH, held by S–Ti bonds (BuSH → C₄H₉S* + ½ H₂)", "doubts": ["Some of these results are doubtful; see the notes after them."], "molecules_in_the_cell": 10, "molecules_per_nm2": 5.6, "height_Å": 7.6, "bonds_to_the_face": {"S–Ti": {"for_each_molecule": 1.8, "mean_Å": 2.59}}, "share_of_the_face_hidden_from_above": 1.0, "widest_opening_from_above_Å": 0.1, "widest_opening_with_one_missing_Å": 0.3, "energy_of_adding_the_first_eV": {"r²SCAN+rVV10": -1.57, "rev-vdW-DF2": -1.33, "optB88-vdW": -1.49, "spread": "0.24 eV (15%)"}, "loss_by_heat": {"equation": "C₄H₉S* → C₄H₉* + S*", "doubts": ["Like thiolates on this face pass their alkyl to a neighbour's S, over far lower tops. No such path was calculated here, so the layer may go sooner than this.", "Some of these results are doubtful; see the notes after them."], "reaction_energy_eV": {"r²SCAN+rVV10": 2.25, "rev-vdW-DF2": 2.47, "optB88-vdW": 2.38, "spread": "0.22 eV (10%)"}, "vibrations": "calculated and estimated", "notes_on_the_results": {"doubts": ["By r²SCAN+rVV10 at 250 °C its product mostly falls back, so its rate of crossing is an upper limit on its decomposing by this path.", "A stretch of its way has no located saddle, and a higher one may lie there.", "In C₄H₉S* → C₄H₉* + S* nothing was followed to the gas. Its products lie where the path ended, which may be far above their lowest places. So the molecule may decompose nearly as fast as it crosses that top.", "The layer is crowded, in that its weakest molecule gains up to 0.6 eV less than a lone one in r²SCAN+rVV10. Any one molecule's loss can relieve that, so a fast loss may only thin the layer."]}}, "loss_by_H₂O": {"equation": "C₄H₉S* + H₂O → BuSH + OH*", "doubts": ["Some of these results are doubtful; see the notes after them."], "reaction_energy_with_the_by_product_in_the_gas_eV": {"r²SCAN+rVV10": 0.36, "rev-vdW-DF2": 0.4, "optB88-vdW": 0.53, "spread": "0.17 eV (47%)"}, "vibrations": "calculated", "log10_rate_per_molecule_per_second": {"r²SCAN+rVV10": [4.9], "rev-vdW-DF2": [4.6, 4.9, 4.6], "optB88-vdW": [3.1, 4.0, 4.5]}, "notes_on_the_results": {"doubts": ["This is of H₂O's binding. The face has rearranged under the bound molecule, in that 1 of its Ti–S bonds parted. The binding includes that, and no barrier to it was searched for.", "The layer is crowded, in that its weakest molecule gains up to 0.6 eV less than a lone one in r²SCAN+rVV10. Any one molecule's loss can relieve that, so a fast loss may only thin the layer."]}}, "notes_on_the_results": {"doubts": ["The program warned of the cell with 8 molecules (density in vacuum).", "The program warned of the cell with 10 molecules (density in vacuum).", "The program warned of the cell with 11 molecules (density in vacuum)."]}}, "SiO₂": {"form": "a layer of C₄H₉S from BuSH, held by S–Si bonds, in place of some of the face's OH (BuSH + OH* → C₄H₉S* + H₂O)", "molecules_in_the_cell": 5, "molecules_per_nm2": 3.4, "height_Å": 3.5, "bonds_to_the_face": {"S–Si": {"for_each_molecule": 1.0, "mean_Å": 2.11}}, "share_of_the_face_hidden_from_above": 0.94, "widest_opening_from_above_Å": 1.6, "widest_opening_with_one_missing_Å": 2.4, "face's_protons_left_in_the_cell": {"O–H": 1}, "energy_of_adding_the_first_eV": {"r²SCAN+rVV10": 0.24, "rev-vdW-DF2": 0.19, "optB88-vdW": 0.06, "HSE06-D3(BJ)": 0.06, "ωB97M-V": 0.2, "spread": "0.18 eV (75%)"}, "notes_on_the_results": {"doubts": ["By r²SCAN+rVV10 this form wouldn't be taken up in 100 s at 100 Pa and then stay for a second, between 100 and 300 °C, so the layer may not form.", "At 200 °C, with the inhibitor at 100 Pa and what it gives off at 0.1 Pa, this layer's free energy is about 1.7 eV a cell above that of the clean face, by r²SCAN+rVV10 and a lone molecule's thermal terms. So it would fill only with more of the inhibitor, or less of that gas."]}}}, "precursor_on_a_full_layer": {"TiN(100)": {"cell": "1.78 nm², with 300 atoms in the slab and its layer, 2×2 k-points and a cutoff of 510 eV", "whole_molecule": {"held_by": "no bond or hydrogen bond, going by distances", "shortest_distances_Å": {"its Hf to an inhibitor's H": 3.0}, "height_of_its_Hf_above_the_undisturbed_layer's_highest_heavy_atom_Å": 3.4, "bader_charge_of_the_bound_molecule_e": 0.0, "binding_energy_eV": {"r²SCAN+rVV10": -0.33, "rev-vdW-DF2": -0.28, "optB88-vdW": -0.44, "spread": "0.16 eV (48%)"}, "vibrations": "estimated", "desorption": {"log10_rate_constant_per_second": {"r²SCAN+rVV10": ["at once", "at once", "at once"], "rev-vdW-DF2": ["at once", "at once", "at once"], "optB88-vdW": [12.6, "at once", "at once"]}}}, "notes_on_the_results": {"doubts": ["The search met a form of the layer that lies 0.61 eV below the one that it was given, and its energies count from that."]}}, "SiO₂": "It wasn't calculated, since this layer isn't shown to stay at any of these temperatures, by any of the methods."}, "precursor_on_a_layer_with_one_molecule_missing": {"TiN(100)": {"cell": "1.78 nm², with 286 atoms in the slab and its layer, 2×2 k-points and a cutoff of 510 eV", "not_searched": ["The products of scission of its Hf–Cl bond didn't keep their bonds as DFT relaxed them."], "whole_molecule": {"held_by": "no bond or hydrogen bond, going by distances", "shortest_distances_Å": {"its Hf to an inhibitor's H": 2.95}, "height_of_its_Hf_above_the_undisturbed_layer's_highest_heavy_atom_Å": 2.7, "bader_charge_of_the_bound_molecule_e": 0.0, "binding_energy_eV": {"r²SCAN+rVV10": -0.34, "rev-vdW-DF2": -0.28, "optB88-vdW": -0.44, "spread": "0.16 eV (47%)"}, "vibrations": "estimated", "desorption": {"log10_rate_constant_per_second": {"r²SCAN+rVV10": ["at once", "at once", "at once"], "rev-vdW-DF2": ["at once", "at once", "at once"], "optB88-vdW": [12.5, "at once", "at once"]}}}, "notes_on_the_results": {"doubts": ["The search met a form of the layer that lies 0.19 eV below the one that it was given, and its energies count from that."]}}, "SiO₂": "It wasn't calculated, since this layer isn't shown to stay at any of these temperatures, by any of the methods."}, "comparison": {"about": "These are calculated steps on ideal slabs, and no forecast of whether or where a film grows, even where the methods agree. A rule that we built on such steps called 22 of 50 published cases of selective deposition rightly (44%), where always saying “no selectivity” gets 25. What follows comes from the same states as the rates above. The precursor's uptake is how often an empty site gains it for at least a second. Where the bound molecule stays that long, every collision is assumed to count, less any that a calculated saddle before that state turns back. Otherwise it's the collisions times the chance of its likeliest reaction that leaves its central atom there. It has a range where a product can fall back or carry that atom off, or where the whole molecule, if it ignored its neighbours, would fill most sites but leaves within a second, as the further step that uses that state up takes a second or no time. Where r²SCAN+rVV10 has a by-product leave within that second, its calculated exit is the further step, and gives no range. By our own criterion the inhibitor stays where a lone molecule takes the layer's form within 100 s at 100 Pa, and then can't return to the gas within a second. A form that loses an H to a metal, or an acidic one to a bare metallic nitride's N or a metal's adsorbed O (whose hop to the metal is assumed), stays instead unless it's over 0.2 eV uphill in free energy, with that H adsorbed or gone as H₂ at 0.1 Pa, and always where we lack the H's energy. The layer is then taken to be complete, unless heat removes one of its molecules, or takes one over the top of a scission on a metal (other than a β hydrogen's), within a second, which may only thin it, and the precursor then has no rate. Nor has it where a form that wouldn't last crosses such a top, or loses one of two fragments other than H, sooner than it returns to the gas. Otherwise, where no form stays the surface is taken to be clean, though a few molecules may still break there, and where only another form does, whose layer wasn't calculated, the precursor has no rate. A layer is full by our own cut-off on what a further molecule gains, and a missing molecule's site is as it was before the inhibitor came. Further bonds, cross-links and reactions of a molecule's leftover ligands are left out, and only a few sorts of loss were searched. A form that has given off a by-product is assumed not to return, though on a hydroxylated oxide it might, by taking a neighbouring OH's proton.", "the_inhibitor's_fate": {"TiN(100)": {"note": "These leave out a possible way of decomposing, which wasn't searched.", "r²SCAN+rVV10": ["stays", "stays", "stays"], "rev-vdW-DF2": ["stays", "stays", "stays"], "optB88-vdW": ["stays", "stays", "stays"]}, "SiO₂": {"r²SCAN+rVV10": ["reacts too slowly to stay", "reacts too slowly to stay", "reacts too slowly to stay"], "rev-vdW-DF2": ["reacts too slowly to stay", "reacts too slowly to stay", "reacts too slowly to stay"], "optB88-vdW": ["reacts too slowly to stay", "reacts too slowly to stay", "reacts too slowly to stay"], "HSE06-D3(BJ)": ["reacts too slowly to stay", "reacts too slowly to stay", "reacts too slowly to stay"], "ωB97M-V": ["reacts too slowly to stay", "reacts too slowly to stay", "reacts too slowly to stay"]}}, "log10_of_the_precursor's_uptake_on_TiN(100)_over_that_on_SiO₂": {"without the inhibitor": {"r²SCAN+rVV10": [0.0, 0.0, 0.0], "rev-vdW-DF2": [0.1, 0.4, 1.0], "optB88-vdW": [0.0, 0.0, 0.1], "spread": [0.1, 0.4, 1.0]}}, "at_250_C": {"the inhibitor": "By r²SCAN+rVV10, on TiN(100) the inhibitor stays, and on SiO₂ it reacts too slowly to stay. On TiN(100) the layer's form lasts only if the H that it loses is carried off. On TiN(100) H₂O removes a better-held molecule of the layer in about 10^-5 s (C₄H₉S* + H₂O → BuSH + OH*, +0.4 eV), which may only thin it, as it's crowded. What that leaves can differ from the calculated gap. On TiN(100) the layer may decompose far sooner than calculated, by a scission that wasn't searched.", "without the inhibitor": "By r²SCAN+rVV10, on TiN(100) the precursor binds by 3.7 eV and stays, and is assumed to be taken up at every collision, which is an upper limit, as any barrier on its way in is left out. On SiO₂ the precursor is taken up by reacting (O–H* + HfCl₄ → O–HfCl₃* + HCl), at about 10^4 s⁻¹. Its calculated uptake is within tenfold on the two by all 3 methods. It's over 1 s⁻¹ on both by all 3 methods."}}, "run_times": {"about": "Measured hours of all the calculations that this pair draws on, most of which other records share. A card is a GPU.", "programs": ["dft", "dft", "PET-MAD-S 1.6.0", "simple-dftd3 1.7"], "r²SCAN+rVV10": {"core_hours": 1653.01}, "rev-vdW-DF2": {"core_hours": 176.4}, "optB88-vdW": {"core_hours": 195.41}, "HSE06-D3(BJ)": {"core_hours": 0.25, "card_hours": 0.11}, "ωB97M-V": {"core_hours": 0.73, "card_hours": 0.2}, "searches, and other runs": {"core_hours": 932.52, "card_hours": 0.22}}}